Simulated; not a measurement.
{"film": "Ni", "face": "Ni(111)", "precursor": "Ni(CH2CHCH2)2", "co_reactants": ["(CH3)2NNH2"], "about": "A calculated cycle of thermal atomic layer deposition (ALD), in growth on one face of the film itself, so it says nothing of nucleation on another material. Its values are calculated, and use a measurement only where they say so. The precursor and the process may never have been tried, and volatility wasn't calculated. * marks an adsorbed species, (g) a gas and (s) a solid. Formulas show which atoms are joined, and no multiple bonds.", "caveat": "In rev-vdW-DF2's tests of this slab with Cl, CO and an adatom, a finer k-mesh than the energies' moved an energy of adsorption by up to 0.01 eV (0.8%), a wider cell (where the site was the same) by 0.007 eV (0.4%), and more held layers by 0.01 eV (0.6%), where the percentages are of those energies' mean size. r²SCAN+rVV10 makes the clean slab a stronger magnet than rev-vdW-DF2 does (0.81 μB an atom against 0.65), and can stand apart on it: counted from CH₄ and H₂, it puts a C atom 0.48 eV higher, against at most 0.13 on the pure metals without spin.", "series": ["Thermal ALD on Ni(111) with (CH3)2NNH2, in which the metal's precursor changes", "Thermal ALD on Ni(111) from Ni(CH2CHCH2)2, in which the co-reactant changes", "Thermal ALD from Ni(CH2CHCH2)2 and (CH3)2NNH2, in which the film or its face changes"], "conditions": "Ni(CH2CHCH2)2 at 10 Pa for 2 s, then (CH3)2NNH2 at 100 Pa for 10 s, each followed by 5 s in vacuum.", "method": {"slab": "The slab was cut from the crystal at rev-vdW-DF2's lattice (a = 3.497 Å), and is 6.1 Å thick, with its lowest 50% of atoms held. It's a magnet in rev-vdW-DF2, with up to 0.7 μB on an atom, and the learned potentials that proposed its structures take no spin.", "dft": "Plane-wave PAW DFT in our DFT code. Each adsorbed fragment and each step was calculated alone on a slab about 11 to 14 Å wide. Learned potentials proposed poses and paths, and rev-vdW-DF2 gave the structures and the adsorbates' harmonic vibrations. r²SCAN+rVV10, optB88-vdW and RPBE are single points on those. optB88-vdW is close kin to rev-vdW-DF2, so their agreement shows little. RPBE has no dispersion, and can leave a molecule unbound on those structures, which acts as a false barrier to its landing, so its kinetics means little for bulky precursors.", "network": "The steps were listed by rule: the loss of each ligand, the scissions of small fragments, chosen transfers of H and of ligands, and the ways to volatile products. A step outside that list may be faster. A metal complex or silane that any of our cycles doses is taken only in the pose in which it lands, even where a step makes it on the face. Some have a form that is lower by 0.2 to about 2 eV, so such a step can be far too slow. A larger ligand breaks down only by the one or two routes that a rough search with the learned potential PET-MAD found easiest, and takes H in one order. That choice matters: for one Ru precursor, adding other cycles' carbon fragments cut the growth 7 to 600 times, and the precursor's own deposition thousands of times.", "rates": "Harmonic transition-state theory, on the adsorbates' own modes less a saddle's lowest, with those under 50 cm⁻¹ raised to that, and ideal gases with their full entropy. There's no tunnelling, and equivalent paths count once. Diffusion and a molecule's landing in its adsorbed state are assumed to have no barrier. An atom joins or leaves a solid, with no barrier, as a bare adatom. On a flat face a lone one usually lies well above the solid, so the last ligand may leave more easily at a real step or island. A metal atom can also do so with one of the face's O, as at a kink, and in a further run with one halogen. Either can give etching, which may or may not be real. Where DFT's layers of a compound film's own elements, or of Al or Zn, gather into islands, atoms also pass straight between those and the solids, which can speed etching as well as growth, though a step's values are a lone adatom's. Other atoms first have to leave theirs.", "simulation": "Our own mean-field rate equations, with 15 sites a nm² and nothing fitted to measurements, ran from the clean face for up to 100 cycles. Residues can go on building up for thousands, so even a growth that isn't marked as still changing may later fall, or stop. By-products never return, one with a metal, Si or B but no C or H leaves no faster than its vapour pressure in that functional allows (where it isn't also a reactant, and the calculated solids and 100 Pa of O2 can make it up; RPBE's is often many powers of ten above the others', and can give false etching), and the face keeps its structure. In a cycle, residues stay on top and block the face, and a solid that their chemical potentials favour is only noted. The precursor was also run by itself, on the steps that all its cycles on this face share, and once more with its metal's carbides, nitrides, oxides and phosphides free to grow and one atomic layer of the film within reach. Any carbon of its own can also become graphite, with no barrier, in a third such run, and in no other. In those three its own O, and its N except on a nitride, are crowded as its other fragments are. No other solid has a surface of its own, so the model can miss the growth of an oxide that ends a real window. The cycles ended sooner only where they repeated exactly, or were very slow to integrate. Any others are marked as still changing if their deposit varied by over 5% plus 0.005 atoms a nm² in the last 30, unless they swing. A swing's mean can depend on the time steps. Bare foreign adatoms that are under 1e-20 a site name no solid, unless the face also holds islands of them, or bare carbon chains.", "crowding": "A fragment's binding weakens as in DFT's layers of it, or of one with the same two or more atoms other than H, and steeply beyond the densest, which a small cell can make too sharp for a large ligand. Any other, and NH3, is raised by the layer's spreading pressure times its van der Waals footprint, and if it's volatile by at most its binding. Any attraction in DFT's layers is left out, unless single atoms gather into islands. A gas with a calculated vapour pressure counts as volatile above 1e-4 Pa, a sharp switch that can itself start or stop the growth. Only this cycle's own layers lend their curves, so another cycle on this face may crowd the same fragment differently. A molecule that may lie on top of the layer takes almost no room, so one that evaporates slowly can pile up past a layer. A metal complex's saddle is raised as its reactants are, and any other by the mean of its two sides. There are no hydrogen bonds between unlike species, so NH3 and H2O are hindered too much. In 5678 of our rev-vdW-DF2 calculations of a fragment or a saddle in a layer of another, made after this rule was chosen, the mean rise was 0.52 eV, and 0.80 eV by this rule, whose mean error was 0.50 eV (77% of the rises' mean size). 40% of those layers were of O, CO, Cl or F, and 75% on pure metals. A full layer can jam, since a step's products need their whole size in it, which can give a false lack of growth. Growth can be very sensitive to those sizes: making one residue 7% smaller cut one cycle's a hundredfold, and giving fragments that differ only in H their own sizes, in place of one, moved some onsets by over 200 K, in several functionals alike. The model also assumes that H crowds only H, that bare metal atoms crowd only each other, that a co-reactant's own O, N, halogen, Si, B, Al or Zn species crowd only each other (but for O beside a halide or oxide precursor), and that all the rest crowd each other. In DFT's layers those groups do crowd each other. The assumption stands in for a real layer's defects and for reactions on top of it, so the groups' amounts can add up to more than a real face holds. One further run has a single group. Where a layer was calculated in two cells, and its lone fragment binds more strongly in the wider one than in the narrower, that gain is left out, as is any smaller repulsion."}, "checks_against_measurements": ["This model missed our pass mark against published processes (70% of each outcome right, and temperatures within 50 K, better than guessing their median and 75% in order). So did an earlier version, whose cases guided its changes. It ran at its own doses, on flat faces, and is fitted to no case, but wasn't built blind to any. Growth counted, self-limited or not, at any temperature that the paper tried, unless one foreign solid stayed favoured. The figures are rev-vdW-DF2's. Its new cases are too few for a pass. Of 6 processes that grew the metal, it grew it in 3, but all of those are just old cases with one more dose. In 6 that grew an oxide or a nitride, it grew no metal, but nothing else either. For 7 precursors, its temperatures of decomposition were a mean 219 K from the published ones (42% of the absolute temperature; +162 K with its sign), or 120 K (23%; +40 K) if their carbon can become graphite, against 85 K for guessing their median. Many of the published ones are only upper bounds, and one is disputed. On the old cases, which are no test of the changes, it grew the metal in 19 of the 24 that did (RPBE in 4, and rev-vdW-DF2 in 2 if every adsorbate crowds every other), and wrongly in 3 of the 11 that didn't. It was off by 78 K (16%; +58 K) in 18 lowest reported temperatures of growth, against 47 K for guessing, and by 267 K (50%; +255 K) in 8 of decomposition, or 126 K (24%; +37 K) with graphite, against 86 K. Temperatures outside 50 to 650 °C count as those ends, and without graphite 9 of the 15 precursors didn't decompose below 650 °C. Most of the processes that grew the metal burn the ligands of Ru, Rh or Ir, and none confirms the model's growth from a chloride, or of a silicide or an aluminide.", "The model also missed our pass mark on published processes for Co, Cu, Ni, Pt, W and four nitrides, with no silicide or aluminide among them. They were listed beforehand, but the model was then changed after runs on closely related cycles, and a few weren't calculated. In rev-vdW-DF2 it grew the metal in 13 of 15 that did (7 if every adsorbate crowds every other, and 4 in RPBE), though two of those were only a Cu precursor's own decomposition. The count stayed at 13 until more of nitrogen's steps were added, which made it 14, but that came after these results had been seen, so the gain is no test. It grew the metal in just 2 of 12 more that had been set aside as poorer tests. It grew a conducting nitride in 2 of 10 that did, and only from 450 °C. Of 28 that gave an oxide, another nitride or nothing, it wrongly grew the conductor in 11 (4 with that crowding), and nothing in 14. With O₂ or O₃ as the only co-reactant, all 12 processes of Co, Cu, Ni and W really gave oxides, but it gave the metal in 7. It was off by a mean 122 K (23% of the absolute temperature; +89 K with its sign) in 11 lowest reported temperatures of growth, most of all on the nitrides, against 79 K for guessing their median. In 11 temperatures of decomposition, many only bounds and none on Cu or Ni, it was off by 264 K (51%; +264 K), or 135 K (26%; +84 K) with graphite, against 66 K. Those figures count as 650 °C the 2 that didn't grow below that, and the 7 that didn't decompose (1 with graphite).", "Against the tabulated enthalpies of 26 whole reactions of 12 precursors (halides, carbonyls and RuO₄), for each molecule of precursor, the mean absolute error was 1.57 eV (47% of the mean size) in rev-vdW-DF2, 1.59 (47%) in r²SCAN+rVV10, 1.94 (57%) in optB88-vdW and 1.76 (52%) in RPBE. Every one was too far uphill in every method, so the methods' spread doesn't show this error. VASP repeated three of them in all but RPBE, and was a further 0.05 to 0.36 eV uphill (2% to 13% of the error). In rev-vdW-DF2, 93 differences between them of over 0.3 eV (5.1 on average) were 15% off, and 95% had the right sign. So rev-vdW-DF2 missed our pass mark (0.5 eV and 15%). For 3 that burn two precursors' ligands, the mean absolute error was 5.53 eV (8.9% of the mean size) in rev-vdW-DF2, 4.46 (7.1%) in r²SCAN+rVV10, 5.67 (9.1%) in optB88-vdW and 4.88 (7.8%) in RPBE. So rev-vdW-DF2 missed our pass mark (the same).", "Against 15 barriers of small molecules on Ru, Rh, Ir and NiAl, derived from measurements (three are those of functionals that match molecular beams, one of them RPBE), the mean absolute error was 0.41 eV (46% of the mean size) in rev-vdW-DF2, 0.50 (55%) in r²SCAN+rVV10, 0.35 (39%) in optB88-vdW and 0.16 (18%) in RPBE. On average rev-vdW-DF2 put the 7 from the gas 0.56 eV (77%) too low, the 5 splittings on the surface 0.29 eV (31%) too low and the 3 recombinations 0.28 eV (22%) too high. In rev-vdW-DF2, 29 differences between them of over 0.2 eV (0.87 on average) were 58% off, and 86% had the right sign. So rev-vdW-DF2 missed our pass mark (0.2 eV and 25%, with differences under 50% off and 85% right in sign). RPBE met it. Trends between faces are barely tested. No measured case had a halogen, a precursor or a large ligand, or was on Mo or a silicide.", "Against 9 binding energies of H, O and small molecules on Ru, Rh and Ir, derived from measurements, the mean absolute error was 0.33 eV (29% of the mean size) in rev-vdW-DF2, 0.49 (43%) in r²SCAN+rVV10, 0.33 (29%) in optB88-vdW and 0.29 (25%) in RPBE. In rev-vdW-DF2, all of them were too strong. RPBE's error is mostly that of NH₃ and two alkanes, which it binds too weakly or not at all. In rev-vdW-DF2, 7 differences between them of over 0.2 eV (0.61 on average) were 25% off, and 100% had the right sign. So rev-vdW-DF2 missed our pass mark (0.2 eV and 25%, with differences under 50% off and 85% right in sign). Trends between faces are barely tested. No measured case had a halogen, a precursor or a large ligand, or was on Mo or a compound."], "this_network": {"fragments": 58, "steps": {"with a saddle": 96}, "layers": 12}, "how_steps_are_given": "Each functional's list is the reaction energy and the barrier (electronic, in eV), and log10 of the rate constant per second at 200, 300 and 400 °C. All are for the bare face, and count from reactants that lie apart, so crowding changes them. A rate is the constant times each reactant's coverage, and a landing's is for one site at its dose's pressure. The bonds and the prefactor are rev-vdW-DF2's, and the prefactor goes with the electronic barrier at 300 °C. The lists of fastest steps rank only scissions, chosen transfers and desorption, and not additions or most other reverse steps, which may be faster.", "cycle": {"simulation": "rev-vdW-DF2's at 225 °C", "outcome": "unlimited growth, with solid C favoured", "its last cycle's balance for each Ni atom, to two figures, without traces but with side reactions, which an endless supply of gas can make huge": "Ni(CH2CHCH2)2(g) + 0.24 (CH3)2NNH2(g) → Ni(s) + 3 C2H2(g) + 0.43 HCN(g) + 2.7 H2(g)", "doubt": "For its gases to leave at 225 °C, the model's crowding has to weaken their binding: C2H2's by at least 1.0 eV. On a real face they may stay, or react in another way.", "route": "One closed route along that cycle's net flows, for one unit of Ni. Others run beside it, so its net reaction needn't be the balance. On balance this route takes up no (CH3)2NNH2.", "net": {"reaction": "Ni(CH2CHCH2)2(g) → Ni(s) + 3 C2H2(g) + 2 H2(g)", "electronic energy, and free energy at 200, 300 and 400 °C with each gas at 1 bar, in eV": {"rev-vdW-DF2": [6.2, 2.86, 2.29, 1.71], "r²SCAN+rVV10": [6.66, 3.32, 2.75, 2.17], "optB88-vdW": [6.02, 2.68, 2.11, 1.53], "RPBE": [5.85, 2.51, 1.94, 1.36]}, "agreement": "The functionals agree on the sign at 300 °C, where they differ by up to 0.81 eV, or 36% of its mean size.", "by_other_methods": {"about": "Enthalpy at 298 K, partly from measurement. The gases and the solid's free atoms are in each method, in Gaussians, with rev-vdW-DF2's vibrations. The atoms condense by their elements' measured enthalpies of sublimation (CRC Handbook, 2000), and a compound forms from its elements in rev-vdW-DF2. It has no spin–orbit coupling, whose lowering of a heavy atom would put deposition further downhill. No rate or simulation uses it. Against the tabulated enthalpies of 12 reductions of gaseous halides and oxides by H₂, the mean absolute error was 0.46 eV (20% of the mean size) in ωB97M-V, 0.55 (23%) in ωB97M(2) and 0.35 (15%) in CCSD(T). So ωB97M-V missed our pass mark (0.5 eV and 15%). On the 26 reactions by which the slabs' methods were checked, the mean absolute error was 0.72 eV (21% of the mean size) in ωB97M-V, 0.85 (25%) in ωB97M(2) and 0.32 (9.4%) in CCSD(T). On the 3 that burn ligands, the mean absolute error was 1.68 eV (2.7% of the mean size) in ωB97M-V, 1.68 (2.7%) in ωB97M(2) and 0.32 (2.1%) in CCSD(T) (on the 1 that gave a value). No scored case had Rh or Ir. The double hybrid ωB97M(2) can break down on Ni and Co complexes: it gives 4.0 eV for Ni(CO)4 → Ni + 4 CO, over twice CCSD(T)'s 1.9. No scored case had Co.", "enthalpy_at_25_°C_eV": {"CCSD(T)": 5.37, "ωB97M-V": 4.76, "ωB97M(2)": 6.44}}}, "doses": [{"dose": "Ni(CH2CHCH2)2", "sum": "Ni(CH2CHCH2)2(g) → Ni(s) + 3 C2H2(g) + 2 H2(g)", "steps": [{"step": "Ni(CH2CHCH2)2(g) → Ni(CH2CHCH2)2*", "rev-vdW-DF2": [-2.07, 0.0, 3.8, 3.8, 3.8], "r²SCAN+rVV10": [-2.34, 0.0, 3.8, 3.8, 3.8], "optB88-vdW": [-1.94, 0.0, 3.8, 3.8, 3.8], "RPBE": [-0.03, 0.0, -0.3, -0.4, -0.4]}, {"step": "Ni(CH2CHCH2)2* → Ni(CH2CHCH2)(CH2CHCH)* + H*", "rev-vdW-DF2": [-0.48, 0.53, 8.9, 9.7, 10.3], "r²SCAN+rVV10": [-0.52, 0.54, 8.9, 9.7, 10.3], "optB88-vdW": [-0.47, 0.57, 8.6, 9.4, 10.0], "RPBE": [-0.61, 0.6, 8.2, 9.2, 9.8], "bonds_at_the_saddle": "C–H 1.74 Å", "log10_prefactor": 14.4}, {"step": "Ni(CH2CHCH2)(CH2CHCH)* → Ni(CH2CHCH2)* + CH2CHCH*", "rev-vdW-DF2": [0.31, 0.48, 7.5, 8.3, 8.9], "r²SCAN+rVV10": [0.43, 0.43, 8.3, 8.9, 9.4], "optB88-vdW": [0.3, 0.52, 7.1, 7.9, 8.6], "RPBE": [0.16, 0.76, 4.6, 5.9, 6.8], "bonds_at_the_saddle": "Ni–C 3.12 Å", "log10_prefactor": 12.5}, {"step": "Ni(CH2CHCH2)* → Ni* + CH2CHCH2*", "rev-vdW-DF2": [0.11, 0.42, 7.8, 8.5, 9.0], "r²SCAN+rVV10": [-0.05, 0.32, 8.9, 9.4, 9.8], "optB88-vdW": [0.26, 0.46, 7.4, 8.1, 8.7], "RPBE": [0.72, 0.9, 2.7, 4.3, 5.4], "bonds_at_the_saddle": "Ni–C 2.65 Å", "log10_prefactor": 12.2}, {"step": "CH2CHCH2* → CH2CHCH* + H*", "rev-vdW-DF2": [0.0, 0.55, 8.3, 9.1, 9.7], "r²SCAN+rVV10": [0.01, 0.59, 7.9, 8.8, 9.4], "optB88-vdW": [0.04, 0.6, 7.8, 8.7, 9.4], "RPBE": [0.07, 0.62, 7.5, 8.5, 9.2], "bonds_at_the_saddle": "C–H 1.75 Å", "log10_prefactor": 14.0}, {"step": "CH2CHCH* → CHCHCH* + H*", "times": "2", "rev-vdW-DF2": [-0.13, 0.45, 9.5, 10.1, 10.6], "r²SCAN+rVV10": [-0.06, 0.5, 8.9, 9.7, 10.3], "optB88-vdW": [-0.11, 0.49, 9.0, 9.8, 10.3], "RPBE": [-0.05, 0.51, 8.8, 9.6, 10.2], "bonds_at_the_saddle": "C–H 1.70 Å", "log10_prefactor": 14.1}, {"step": "CHCHCH* → C2H2* + CH*", "times": "2", "rev-vdW-DF2": [-0.28, 0.75, 5.2, 6.6, 7.6], "r²SCAN+rVV10": [-0.17, 0.81, 4.7, 6.1, 7.1], "optB88-vdW": [-0.23, 0.83, 4.5, 6.0, 7.0], "RPBE": [-0.25, 0.81, 4.7, 6.1, 7.2], "bonds_at_the_saddle": "C–C 1.98 Å", "log10_prefactor": 13.2}, {"step": "2 CH* → C2H2*", "rev-vdW-DF2": [-0.32, 0.75, 5.0, 6.5, 7.4], "r²SCAN+rVV10": [-0.52, 0.66, 6.0, 7.3, 8.1], "optB88-vdW": [-0.28, 0.78, 4.6, 6.1, 7.2], "RPBE": [-0.31, 0.78, 4.7, 6.2, 7.2], "bonds_at_the_saddle": "C–C 1.90 Å", "log10_prefactor": 13.0}, {"step": "C2H2* → C2H2(g)", "times": "3", "rev-vdW-DF2": [2.83, 2.83, -12.8, -7.6, -4.0], "r²SCAN+rVV10": [2.99, 2.99, -14.6, -9.1, -5.3], "optB88-vdW": [2.65, 2.65, -10.9, -6.1, -2.7], "RPBE": [1.99, 1.99, -3.9, -0.3, 2.2], "log10_prefactor": 17.2}, {"step": "2 H* → H2*, with no saddle by assumption", "times": "2", "note": "Many starts of H2* fell apart as they relaxed on the learned potential PET-MAD, so the simulation lets it split and rejoin with no saddle, beside any path that has one. DFT didn't test that.", "reaction_energy_eV": {"rev-vdW-DF2": 0.82, "r²SCAN+rVV10": 0.85, "optB88-vdW": 0.79, "RPBE": 0.76}}, {"step": "H2* → H2(g)", "times": "2", "rev-vdW-DF2": [0.26, 0.26, 11.8, 12.2, 12.4], "r²SCAN+rVV10": [0.35, 0.35, 10.9, 11.4, 11.7], "optB88-vdW": [0.2, 0.2, 12.5, 12.7, 12.9], "RPBE": [0.0, 0.0, 13.0, 13.1, 13.1], "log10_prefactor": 14.4}, {"step": "Ni* → Ni(s)", "reaction_energy_eV": {"rev-vdW-DF2": -1.17, "r²SCAN+rVV10": -1.26, "optB88-vdW": -1.11, "RPBE": -1.05}}]}]}, "competing_reactions": {"fastest_steps_of_each_reactant_and_ligand": {"Ni(CH2CHCH2)2*": [{"step": "Ni(CH2CHCH2)2* → Ni(CH2CHCH2)* + CH2CHCH2*", "note": "Its top is the highest of several saddles.", "rev-vdW-DF2": [-0.16, 0.36, 9.3, 10.0, 10.5], "r²SCAN+rVV10": [-0.11, 0.38, 9.1, 9.8, 10.3], "optB88-vdW": [-0.21, 0.27, 10.2, 10.7, 11.1], "RPBE": [-0.51, 0.33, 9.6, 10.3, 10.7], "bonds_at_the_saddle": "Ni–C 3.30 Å", "log10_prefactor": 13.1}, {"step": "Ni(CH2CHCH2)2* → Ni(CH2CHCH2)(CH2CHCH)* + H*", "values": "as above"}, {"step": "Ni(CH2CHCH2)2* + H* → Ni(CH2CHCH2)* + CH3CHCH2*", "note": "Its top is the highest of several saddles.", "rev-vdW-DF2": [0.09, 1.1, 1.6, 3.6, 5.1], "r²SCAN+rVV10": [0.2, 1.1, 1.6, 3.7, 5.2], "optB88-vdW": [-0.09, 1.1, 1.6, 3.7, 5.2], "RPBE": [-0.59, 1.1, 1.6, 3.7, 5.2], "bonds_at_the_saddle": "Ni–C 2.07 Å, C–H 1.51 Å", "log10_prefactor": 13.4}, {"step": "Ni(CH2CHCH2)2* → Ni(CH2CHCH2)2(g)", "rev-vdW-DF2": [2.07, 2.07, -4.6, -0.7, 2.0], "r²SCAN+rVV10": [2.34, 2.34, -7.5, -3.1, 0.0], "optB88-vdW": [1.94, 1.94, -3.2, 0.5, 3.0], "RPBE": [0.03, 0.03, 13.0, 13.1, 13.1], "log10_prefactor": 17.6}], "(CH3)2NNH2*": [{"step": "(CH3)2NNH2* → CH3N(CH2)NH2* + H*", "rev-vdW-DF2": [-0.1, 0.77, 6.6, 7.7, 8.6], "r²SCAN+rVV10": [-0.17, 0.9, 5.2, 6.6, 7.6], "optB88-vdW": [-0.01, 0.85, 5.7, 7.0, 8.0], "RPBE": [0.12, 0.79, 6.3, 7.5, 8.4], "bonds_at_the_saddle": "C–H 1.57 Å", "log10_prefactor": 14.5}, {"step": "(CH3)2NNH2* → (CH3)2NNH2(g)", "rev-vdW-DF2": [1.42, 1.42, 3.5, 6.0, 7.6], "r²SCAN+rVV10": [1.64, 1.64, 1.2, 4.0, 6.0], "optB88-vdW": [1.47, 1.47, 3.0, 5.5, 7.3], "RPBE": [0.17, 0.17, 13.0, 13.1, 13.1], "log10_prefactor": 18.4}], "CH2CHCH2*": [{"step": "CH2CHCH2* → CH2CHCH* + H*", "values": "as above"}]}, "the_precursor_alone": {"about": "One dose and purge of the precursor on the clean face at 400 °C, in rev-vdW-DF2's simulation.", "gases_given_off_less_taken_up_per_nm2": {"C2H2(g)": 24, "H2(g)": 24, "Ni(CH2CHCH2)2(g)": -9.5}, "left_on_each_nm2": {"C2*": 4.7, "C*": 0.093}, "one_of_its_routes": "Ni(CH2CHCH2)2(g) → Ni(s) + 3 C2H2(g) + 2 H2(g)", "steps": [{"step": "Ni(CH2CHCH2)2(g) → Ni(CH2CHCH2)2*", "values": "as above"}, {"step": "Ni(CH2CHCH2)2* → Ni(CH2CHCH2)(CH2CHCH)* + H*", "values": "as above"}, {"step": "Ni(CH2CHCH2)(CH2CHCH)* → Ni(CH2CHCH2)* + CH2CHCH*", "values": "as above"}, {"step": "Ni(CH2CHCH2)* → Ni* + CH2CHCH2*", "values": "as above"}, {"step": "CH2CHCH2* → CH2CHCH* + H*", "values": "as above"}, {"step": "CH2CHCH* → CHCHCH* + H*", "times": "2", "values": "as above"}, {"step": "CHCHCH* → C2H2* + CH*", "times": "2", "values": "as above"}, {"step": "2 CH* → C2H2*", "values": "as above"}, {"step": "C2H2* → C2H2(g)", "times": "3", "values": "as above"}, {"step": "2 H* → H2*, with no saddle by assumption", "times": "2", "values": "as above"}, {"step": "H2* → H2(g)", "times": "2", "values": "as above"}, {"step": "Ni* → Ni(s)", "values": "as above"}]}, "by_thermodynamics": {"about": "Each reactant's most favourable overall reaction by itself or with the film, whatever its rate, among the calculated solids and this network's gases, by rev-vdW-DF2's free energy at 300 °C.", "Ni(CH2CHCH2)2": {"reaction": "Ni(CH2CHCH2)2(g) → Ni(s) + 7/2 C(s) + 5/2 CH4(g)", "electronic energy, and free energy at 200, 300 and 400 °C with each gas at 1 bar, in eV": {"rev-vdW-DF2": [-3.86, -4.63, -4.77, -4.91], "r²SCAN+rVV10": [-4.01, -4.77, -4.92, -5.06], "optB88-vdW": [-3.89, -4.66, -4.8, -4.94], "RPBE": [-3.27, -4.04, -4.18, -4.32]}, "agreement": "The functionals agree on the sign at 300 °C, where they differ by up to 0.74 eV, or 16% of its mean size."}, "(CH3)2NNH2": {"reaction": "(CH3)2NNH2(g) → N2(g) + 2 CH4(g)", "electronic energy, and free energy at 200, 300 and 400 °C with each gas at 1 bar, in eV": {"rev-vdW-DF2": [-1.71, -3.26, -3.54, -3.81], "r²SCAN+rVV10": [-1.76, -3.32, -3.59, -3.87], "optB88-vdW": [-1.83, -3.38, -3.66, -3.94], "RPBE": [-2.3, -3.86, -4.13, -4.41]}, "agreement": "The functionals agree on the sign at 300 °C, where they differ by up to 0.59 eV, or 16% of its mean size."}}, "decomposition_in_the_gas": {"method": "Single points in Gaussian bases in our DFT code, on PBE0-D3(BJ) structures, for the single steps that a search with the learned potential OrbMol-v2 found likeliest. Saddles have transition-state theory's rates, and bonds that break without one a ceiling, from rejoining at every collision. The rates are for 10 Pa of the vapour in 100 Pa of N2, and are forward ones alone, so less is lost where the products rejoin. Surfaces, chains and routes of several steps aren't counted, and can be far faster. Against 5 measured rates of silanes' and aluminium alkyls' eliminations at high pressure, the rates were off by a mean factor of 18.1 in ωB97M-V, 19.8 in PBE0-D3(BJ) and 86.0 in r²SCAN-D4. As free-energy barriers, in ωB97M-V, 8 differences between them of over 0.2 eV (0.68 on average) were 29% off, and 100% had the right sign. So ωB97M-V missed our pass mark (tenfold, with differences under 50% off and 85% right in sign). No transition metal's rate was checked, nor the slowing at low pressure. These rates aren't in the simulation.", "Ni(CH2CHCH2)2": {"fastest_at_400_°C": "Ni(CH2CHCH2)2 → Ni + CH2CHCH2CH2CHCH2", "doubts": ["Some of these results are doubtful; see the notes after them."], "log10 of a ceiling on the calculated channels' forward rate per second at 200, 300 and 400 °C": {"ωB97M-V": [-9.1, -4.5, -1.2], "PBE0-D3(BJ)": [-11.0, -6.0, -2.5], "r²SCAN-D4": [-18.6, -11.8, -7.0], "ωB97M(2)": [-25.7, -17.7, -12.1], "CCSD(T)": [-18.4, -12.1, -7.7]}, "notes_on_the_results": {"doubts": ["The fastest channel, Ni(CH2CHCH2)2 → Ni + CH2CHCH2CH2CHCH2, needs a change of spin, so its real rate may be lower by many powers of ten.", "ωB97M-V's energy of Ni(CH2CHCH2)2 → Ni + CH2CHCH2CH2CHCH2 is 84 kJ/mol below CCSD(T)'s 334 (both electronic), so the main value is unsure.", "The energy of Ni(CH2CHCH2)2 → Ni + CH2CHCH2CH2CHCH2 by ωB97M(2) lies 66 kJ/mol outside the other functionals' 250 to 357 (all electronic). Either side may be wrong."]}}, "(CH3)2NNH2": {"fastest_at_400_°C": "(CH3)2NNH2 → N(CH3)2 + NH2", "log10 of a ceiling on the calculated channels' forward rate per second at 200, 300 and 400 °C": {"ωB97M-V": [-9.6, -4.9, -1.7], "PBE0-D3(BJ)": [-8.5, -4.0, -1.1], "r²SCAN-D4": [-6.3, -2.5, 0.1], "ωB97M(2)": [-10.2, -5.3, -2.0], "CCSD(T)": [-9.4, -4.7, -1.6]}}}}, "simulated_growth": {"about": "Simulated every 25 °C. Growth is the metal's atoms a nm² in the last cycle, and counts from 0.15. It's unlimited, as in chemical vapour deposition, if it's over 30 or if a dose of the precursor by itself still deposits over a quarter as much after 200 to 1,900 s of it, on the shared steps, which lack any traps or routes that this cycle's add. That deposit may then still be changing, by tenfold or more. What one reactant deposits otherwise is named at about that share, and etching is a net loss of the metal. Such rates assume an endless supply of gas. Self-limited growth needn't be saturated, since the cycle may clear the residues that stop a reactant by itself. A window is where growth is self-limited, the metal's share of the deposit is within 9 at.% of the film's, the precursor doesn't go on depositing with its residues, and no foreign solid is named. One is named only if it's favoured at the end of every dose (in unlimited growth, of the precursor's), among the elements and the incomplete set of compounds, nearly all binary, that were calculated. The face also has to hold over one atom a nm² of each of its foreign elements, even if only in whole ligands, so a solid may be favoured within a window too. Of several, the one that gains most for each of its atoms is named, though another may be more stable. All four functionals put every checked deposition from a halide, a carbonyl or RuO4 too far uphill, by about half of its enthalpy's mean size, so a lack of growth, or etching, may be false even where they agree.", "doubt": "The precursor's carbon has no sink in the model's main runs, so any that stays shuts the face, and limits the growth by assumption. A lack of deposition by the precursor alone, or a window's upper end, is therefore no sign that it's stable. In the other limit, if its carbon can also become graphite with no barrier, which may be too easy, the precursor alone first goes on depositing at 150 °C in rev-vdW-DF2. Only bare C atoms and chains become graphite, so any other fragments can jam the face, and delay that by over 100 K.", "rev-vdW-DF2": {"outcomes": {"50 to 200 °C": "no growth of Ni, with solid C favoured", "225 to 400 °C": "unlimited growth, with solid C favoured", "425 to 475 °C": "unlimited growth, with solid C favoured; the precursor by itself deposits more if its residues can form Ni3C (which is unstable to its elements at 300 °C, and so stands for an impure film)", "500 to 650 °C": "unlimited growth, with solid C favoured"}, "°C": [100, 150, 200, 250, 300, 350, 400], "Ni in a cycle": [0, 0.017, 0.088, 0.43, 1.4, 4.1, 8.1], "Ni from the precursor alone, with no sink for its carbon": [0, 0.011, 0.11, 0.49, 1.3, 3.2, 7.0], "Ni from the precursor alone, if its residues can form solids, and its carbon graphite, with no barrier": [0, 0.76, 9.8, 160, 1800, 14000, 76000], "C left in broken ligands by its first dose": [10, 11, 9.6, 9.5, 9.5, 9.5, 9.5], "at_200_°C_where_the_cycles_give_no_growth": {"left_on_each_nm2": {"CHC*": 4.0, "N*": 0.9, "C2*": 0.56, "C2H2*": 0.16}, "most_limiting_step": "C2H2* → C2H2(g), in the dose and purge of Ni(CH2CHCH2)2. Its barrier on the bare face is 2.83 eV. Made ten times faster both ways, it raises the growth a few cycles later from 0.088 to 0.39, the most of 19 tried that pile up no residue. Over the last 20 of 200 more cycles the mean growth is 0.4 with that haste, and 0.089 without."}}, "r²SCAN+rVV10": {"outcomes": {"50 to 275 °C": "no growth of Ni, with solid C favoured", "300 to 650 °C": "unlimited growth, with solid C favoured"}, "°C": [100, 150, 200, 250, 300, 350, 400], "Ni in a cycle": [0, 0, 0.0064, 0.026, 0.16, 1.2, 2.3], "Ni from the precursor alone, with no sink for its carbon": [0, 0, 0.0081, 0.043, 0.26, 1.2, 2.2], "Ni from the precursor alone, if its residues can form solids, and its carbon graphite, with no barrier": [0, 0.62, 8.5, 140, 1700, 13000, 74000], "C left in broken ligands by its first dose": [10, 11, 9.7, 9.5, 9.5, 9.5, 9.5], "at_275_°C_where_the_cycles_give_no_growth": {"left_on_each_nm2": {"C2*": 4.1, "N*": 0.7, "CHC*": 0.65}, "most_limiting_step": "C2H2* → C2H2(g), in the dose and purge of Ni(CH2CHCH2)2. Its barrier on the bare face is 2.99 eV. Made ten times faster both ways, it raises the growth a few cycles later from 0.063 to 0.95, the most of 20 tried that pile up no residue. Over the last 20 of 200 more cycles the mean growth is 1 with that haste, and 0.065 without."}}, "optB88-vdW": {"outcomes": {"50 to 175 °C": "no growth of Ni, with solid C favoured", "200 to 650 °C": "unlimited growth, with solid C favoured"}, "°C": [100, 150, 200, 250, 300, 350, 400], "Ni in a cycle": [0.0084, 0.052, 0.22, 2.3, 17, 50, 77], "Ni from the precursor alone, with no sink for its carbon": [0, 0.051, 0.25, 2.0, 14, 46, 75], "Ni from the precursor alone, if its residues can form solids, and its carbon graphite, with no barrier": [0.0069, 0.29, 5.3, 67, 790, 6300, 36000], "C left in broken ligands by its first dose": [13, 11, 9.5, 9.5, 9.5, 9.5, 9.5], "at_175_°C_where_the_cycles_give_no_growth": {"left_on_each_nm2": {"CHC*": 4.2, "N*": 1.2, "C2H2*": 0.28, "C2*": 0.27}, "most_limiting_step": "C2H2* → C2H2(g), in the dose and purge of Ni(CH2CHCH2)2. Its barrier on the bare face is 2.65 eV. Made ten times faster both ways, it raises the growth a few cycles later from 0.09 to 0.39, the most of 20 tried that pile up no residue. Over the last 20 of 200 more cycles the mean growth is 0.4 with that haste, and 0.091 without."}}, "RPBE": {"outcomes": {"50 to 100 °C": "no growth of Ni", "125 to 650 °C": "no growth of Ni, with solid C favoured"}, "°C": [100, 150, 200, 250, 300, 350, 400], "Ni in a cycle": [0, 0, 0, 0, 0.0069, 0.012, 0.02], "Ni from the precursor alone, with no sink for its carbon": [0, 0, 0, 0, 0.0069, 0.012, 0.02], "Ni from the precursor alone, if its residues can form solids, and its carbon graphite, with no barrier": [0, 0, 0.0061, 0.011, 0.019, 0.031, 0.047], "C left in broken ligands by its first dose": [0.0079, 0.019, 0.036, 0.067, 0.11, 0.18, 0.27], "at_400_°C_where_the_cycles_give_no_growth": {"left_on_each_nm2": {"C2*": 2.5, "C*": 0.072}, "most_limiting_step": "Ni(CH2CHCH2)2* → Ni(CH2CHCH2)* + CH2CHCH2*, in the dose and purge of Ni(CH2CHCH2)2. Its barrier on the bare face is 0.33 eV. Made ten times faster both ways, it raises the growth a few cycles later from 0.02 to 0.17, the most of 22 tried that pile up no residue. Over the last 20 of 200 more cycles the mean growth is 0.17 with that haste, and 0.02 without."}}, "rev-vdW-DF2, if every adsorbate crowds every other": {"50 to 175 °C": "no growth of Ni, with solid C favoured", "200 to 650 °C": "unlimited growth, with solid C favoured"}}, "one_simulated_cycle": {"about": "Cycle 100 of rev-vdW-DF2's simulation at 225 °C, on each nm². Only the largest amounts are given.", "doses": [{"dose": "Ni(CH2CHCH2)2", "gases_given_off_less_taken_up": {"C2H2(g)": 0.63, "H2(g)": 0.27, "Ni(CH2CHCH2)2(g)": -0.21, "HCN(g)": 0.013}, "left_after_its_purge": {"CHC*": 3.8, "N*": 2.2, "C2*": 0.82, "C2H2*": 0.12}}, {"dose": "(CH3)2NNH2", "gases_given_off_less_taken_up": {"H2(g)": 0.31, "HCN(g)": 0.079, "(CH3)2NNH2(g)": -0.052, "C2H2(g)": 0.015}, "left_after_its_purge": {"CHC*": 3.6, "N*": 2.3, "C2*": 1.1, "C2H2*": 0.08}}], "atoms_still_piling_up_in_each_cycle": {"N": 0.012}}, "simulated_window_up_to_400_°C": {"rev-vdW-DF2": "none", "r²SCAN+rVV10": "none", "optB88-vdW": "none", "RPBE": "none", "agreement": "No functional has one.", "rev-vdW-DF2, if every adsorbate crowds every other": "none"}}